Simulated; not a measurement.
{"formula": "NbSe2Br2", "space_group": "P-1", "property": "one free layer's structure and bands, and the energy to peel it off the crystal", "method": {"name": "r²SCAN+rVV10, with HSE06 for the gap that is marked so", "program": "dft", "known_error": "In our tests its exfoliation energies lay within the wide scatter of measurements for three crystals and 35% under the one measurement for a fourth, the gaps of 11 monolayers were on average a fifth narrower than tunnelling spectra give on a substrate (which itself narrows them), and the ionisation energies of three dichalcogenides were within 0.15 eV of the usual values on a substrate, so that with the narrow gaps their affinities came out 0.4 to 0.6 eV too large, while wide-gap BN's ionisation energy was 1.5 eV too small. Those tests were all without HSE06."}, "notes": ["Here k is in the reciprocal vectors of the layer's cell.", "The layer's values leave out spin–orbit coupling.", "The shortest contact between the crystal's layers is Se–Br.", "The layer was relaxed with about 14 Å of vacuum between its images, keeping its symmetry, and wasn't tested for distortions or unstable vibrations. Its cell is converged to about 0.3% by its stress, with any steps made between relaxations in fixed cells.", "The space group and the ground state are the bulk crystal's, as are the sizes of the errors in the later notes, though their warnings about the method hold for the layer too.", "The remaining notes are on the crystal's structure and ground state.", "The gap in r²SCAN+rVV10 is typically 20 to 30% too narrow, by our tests."], "caution": "Some of these results are doubtful; see the notes after them.", "structure": {"free_layer": {"layer_group_in_its_standard_setting": "c2/m11", "cell": {"a": 6.674, "b": 6.729, "gamma": 119.73}, "columns": ["element", "x", "y", "height_Å"], "atoms": [["Nb", 0.3745, 0.749, 0.0], ["Nb", 0.6255, 0.251, 0.0], ["Se", 0.5125, 0.0, -2.183], ["Se", 0.7948, 0.0, -0.893], ["Se", 0.2052, 0.0, 0.893], ["Se", 0.4875, 0.0, 2.183], ["Br", 0.395, 0.4154, -1.534], ["Br", 0.9796, 0.5846, -1.534], ["Br", 0.0204, 0.4154, 1.534], ["Br", 0.605, 0.5846, 1.534]], "relaxed_in": "r²SCAN+rVV10"}, "bulk_crystal": {"cell": {"a": 6.684, "b": 6.734, "c": 7.418, "alpha": 67.68, "beta": 67.97, "gamma": 60.3}, "sites": [["Nb", "2i", 0.1241, 0.2495, 0.0005], ["Se", "2i", 0.079, 0.5919, 0.6727], ["Se", "2i", 0.2573, 0.4612, 0.1351], ["Br", "2i", 0.1708, 0.9787, 0.7713], ["Br", "2i", 0.4175, 0.8503, 0.2292]], "relaxed_in": "r²SCAN+rVV10", "starting_structure": "a measured one from the Crystallography Open Database"}}, "values": {"exfoliation_energy_meV_per_Å2": 15.2, "exfoliation_energy_meV_per_atom": 59, "layer_band_gap_eV": 1.4, "layer_gap_is_direct": null, "layer_least_direct_gap_eV": 1.41, "layer_least_direct_gap_at": "k = (0, 0.5)", "layer_band_gap_hse06_eV": 2.09, "layer_ionisation_energy_eV": 5.54, "layer_electron_affinity_eV": 4.14, "layer_magnetic_order": "none", "layer_thickness_between_outermost_nuclei_Å": 4.37, "layer_strain_when_freed_percent": {"least": -0.2, "greatest": -0.1}, "layer_spacing_in_the_crystal_Å": 6.67, "shortest_contact_between_layers_Å": 3.6}, "ground_state": {"method": "r²SCAN+rVV10", "program": "dft", "energy_above_hull_meV_per_atom": 0, "magnetic_order": "none"}, "notes_on_the_results": {"notes": ["The layer's gap comes out indirect, with its valence top at a point near k = (0, 0.33) and its conduction bottom at k = (0, 0.5), but by under 0.1 eV, too little for the method to settle.", "In HSE06, by the DFT code, at the same positions and without spin–orbit coupling, the layer's gap is 2.09 eV, direct or nearly so. The crystal's gap in HSE06 is 1.85 eV."]}, "run_times": {"this_property": ["r²SCAN+rVV10 single point, 10 runs (10 atoms): from 13 s (4×4×4 k-mesh) to 20 s (16 k-points, cell with vacuum) on 4 vCPUs (AMD EPYC), summing to 2.8 min.", "r²SCAN+rVV10 relaxation in a fixed cell, 5 runs (10 atoms, 16 k-points, cell with vacuum): from 9 s (4 steps) to 12 s (5 steps) on 16 vCPUs (AMD EPYC), summing to 55 s.", "r²SCAN+rVV10 single point with band energies, 2 runs (10 atoms, 16 k-points, cell with vacuum): 7 s (bands at 25 k-points) and 11 s (bands at 34 k-points) on 16 vCPUs (AMD EPYC).", "HSE06 single point with band energies (10 atoms, 12 k-points, bands at 4 k-points, cell with vacuum): 30 s on 32 vCPUs (AMD EPYC).", "HSE06 single point with band energies (10 atoms, 60 k-points, bands at 5 k-points): 60 s on 16 vCPUs (AMD EPYC).", "Together these used 63 vCPU-minutes."]}}